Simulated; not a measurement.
{"formula": "TlIr(PO4)2", "space_group": "C2/m", "property": "refractive index and optical absorption", "method": {"name": "r²SCAN by independent particles, moved to HSE06's gap, without excitons, local fields, phonons or spin–orbit coupling", "program": "The DFT code (and the DFT code for the ground state's spin–orbit coupling)", "known_error": "We have no test on magnets, and in our tests on 54 other crystals with direct gaps over 1.2 eV, it missed the refractive index measured below the gap by 3% on average."}, "notes": ["Spin–orbit coupling, which is left out, may change the gap and this spectrum.", "The onsets share the error of HSE06's gap. In our one test on a magnet of a 4d or 5d metal HSE06's gap was about 2 eV wider than the measured one, and in 44 magnetic insulators of 3d metals it missed by 0.7 eV on average.", "The remaining notes are on the crystal's structure and ground state.", "The ground state's two gaps alone don't show whether spin–orbit coupling has inverted the bands.", "The magnetic orders were compared without spin–orbit coupling, which is strong on Ir, and can change which is lowest.", "r²SCAN can choose the wrong magnetic order, or give one to a crystal that really has none."], "caution": "Some of these results are doubtful; see the notes after them.", "structure": {"cell": {"a": 8.064, "b": 5.2, "c": 8.226, "beta": 95.46}, "sites": [["Tl", "2a", 0, 0, 0], ["Ir", "2c", 0, 0, 0.5], ["P", "4i", 0.3717, 0, 0.6889], ["O", "4i", 0.2417, 0, 0.5363], ["O", "4i", 0.3116, 0, 0.8533], ["O", "8j", 0.0128, 0.2609, 0.3315]], "relaxed_in": "r²SCAN", "starting_structure": "a calculated one, made by putting other elements into a structure from the Materials Project or the Crystallography Open Database and relaxing it with the learned potential PET-OMat"}, "values": {"refractive_index_at_long_wavelengths": 2.49, "electronic_permittivity": 6.24, "refractive_index_at_589_nm": 1.93, "refractive_index_at_589_nm_by_polarisation": {"along b": 1.21, "nearly perpendicular to the bc plane": 1.83, "at 5° from c": 2.75}, "birefringence_at_long_wavelengths": 0.416, "birefringence_at_589_nm": 1.549, "abbe_number": null, "onset_of_direct_absorption_at_1_per_μm_eV": 1.27, "onset_above_band_gap_eV": 0.04, "onset_of_direct_absorption_at_10_per_μm_eV": 1.33, "direct_absorption_at_589_nm_per_μm": 26, "efficiency_of_an_ideal_solar_cell_0.5_μm_thick_by_direct_absorption_percent": 31.5}, "ground_state": {"method": "r²SCAN", "program": "The DFT code, and the DFT code for spin–orbit coupling, in r²SCAN's locally collinear form", "energy_above_hull_meV_per_atom": 53, "magnetic_order": "antiferromagnetic"}, "notes_on_the_results": {"notes": ["Every transition is moved up by 0.88 eV, which makes the least direct gap 1.27 eV, as in HSE06. The band gap in HSE06 is 1.23 eV, and without phonons nothing is absorbed between the two.", "The transition across r²SCAN's least direct gap is forbidden or nearly so: its Kane energy 2|p|²/m is under 0.01 eV. No transition at that point up to 3.0 eV higher has a mean Kane energy of 1 eV. But absorption is strong just above that gap, so the transition across the least direct gap doesn't describe the edge.", "Some polarisation reaches 1 per μm at 1.27 eV, and at 1.52 eV all of them do, a spread of 0.25 eV. The first polarisation lies at 27° from a and the last at 24° from c, 87° apart.", "Up to 8 eV, the mean ε₂, smoothed by 0.1 eV, has peaks of 9.2 at 1.9 eV, 5.3 at 2.7 eV, 1.7 at 6.4 eV and 3.9 at 7.4 eV.", "Light of 589 nm lies above the direct gap, so the index there is the real part of a complex one, which we haven't tested and which can change fast with the wavelength. The mean index doesn't rise from 656 nm to 486, where it is 2.74 and 2.06, so it has no Abbe number.", "The mean indices, the absorption, its onsets and the efficiency are from n and k averaged over the three principal polarisations, whose permittivities are the eigenvalues of the complex tensor. The electronic permittivity is the mean of those eigenvalues in the static limit, and so needn't be the mean index squared. At 589 nm the three polarisations have indices of 1.21, 1.82 and 2.75, and coefficients 4πk/λ of 52, 14 and 14 per μm. The onsets that are given for single polarisations are for linear ones, which needn't be these. Where the polarisations differ much, a real film or powder can be far from their mean, depending on its grains' size and orientation. Strong transitions at lower photon energies push at least one polarisation's ε₁ near or below zero there. Local fields and those transitions' lifetimes would move and weaken that resonance, so the values at this wavelength are only rough.", "Sunlight (AM1.5G) offers 38.5 mA/cm² above the band gap of 1.23 eV, of which a film 500 nm thick on a mirror, with no reflection at its front, absorbs 36.6. With only the radiative loss of a perfect absorber with that gap, a film's efficiency would be 31.5%. That is as uncertain as the absorption near the edge.", "The shift exceeds the gap that it corrects, so the strength of the absorption near the edge is uncertain. Where that absorption is strong, the index is uncertain too, even at long wavelengths. In a magnet one shift for all transitions is crude, and those within an ion's own shell, which colour many such crystals, are missing. Its magnetic order, with its orbitals, has less symmetry than the given structure, and so adds to any difference between polarisations. Domains, or warmth, would average that part out. With Tl, spin–orbit coupling could lower the edge by anything from almost nothing to about 1.2 eV, and no value from this spectrum is corrected for that. If p, d or f levels of Tl and Ir form a band edge, spin–orbit coupling mixes them, which can brighten a weak or forbidden transition, though not one that parity forbids, and can shrink the spread between polarisations.", "HSE06 can hold up moments and open a false gap in a compound of a 4d or 5d metal that is really a metal, as many ruthenates and molybdates are.", "The remaining notes are on the crystal's structure and ground state.", "In its magnetic order, a distortion strains the crystal by up to 0.2% and shifts atoms by up to 0.01 Å, which is averaged out in the structure that is given.", "Without a U, the gap in r²SCAN of a compound with moments on an open d shell can be several times too narrow.", "The two runs' gaps are 0.22 eV with the coupling and 0.31 eV without it. The gap with the coupling is given as it stands, so its difference from the ground state's own gap includes the change of PAW data. The spins' common axis was held where it started, and another may be lower in energy.", "With spin–orbit coupling, Ir's spin density can point many ways within each atom, and r²SCAN has no unique form for that. The run with it takes the locally collinear form, which follows the spin's direction at each point. The gap and Ir's spin can depend strongly on that choice, and on the code. The projected form, which is the DFT code's default and takes only the spin along one axis, tends to give narrower gaps, and the multicollinear form wider ones. None is known to be the most accurate."]}, "run_times": {"this_property": ["HSE06 single point with band energies (24 atoms, 32 k-points, bands at 3 k-points, spin-polarised): 89 s on 16 vCPUs (Intel Xeon).", "r²SCAN single point with independent-particle optics (24 atoms, 128 k-points, 171 bands, k·p interpolation between the k-points, spin-polarised): 2.5 min on 16 vCPUs (Intel Xeon).", "r²SCAN single point with independent-particle optics (24 atoms, 128 k-points, 1 k-point for the optics, 38 empty bands, spin-polarised): 42 s on 16 vCPUs (Intel Xeon).", "Together these used 75 vCPU-minutes."]}}